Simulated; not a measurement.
{"formula": "PdGeSeS2", "space_group": "C2/m", "property": "point defect", "of": {"defect": "N on Se's site"}, "method": {"name": "r²SCAN+rVV10 supercell at one k-point, searched from several starting structures in PBEsol, corrected for its size, and set against HSE06's band edges", "program": "VASP 6.6.1, with our DFT code for the band edges and the permittivity, and pydefect 0.10.1 for the correction", "known_error": "Twenty-four acceptors' levels were 0.26 eV from measured ones on average, and mostly too deep; formation energies were 0.5 eV off for Schottky and Frenkel pairs, nearly all in halides, and a like calculation of neutral oxygen vacancies was 0.8 eV off."}, "notes": ["Charges from +1 to −1 were calculated, in a supercell of 50 atoms whose images lie 10.1 Å apart. There, at one mean-value k-point, away from Γ, VASP relaxed eleven defect structures with PBEsol, and then, with r²SCAN+rVV10, the best at each charge that the defect held. A relaxation stops, often at its first step in the second functional, once it is predicted to gain under 4 meV more in the first or 8 meV in the second, and that gain is counted. One that runs out of steps may have up to 50 meV left. The size correction (after Kumagai and Oba) uses a static permittivity of 6.4 to 11.7 by axis.", "N₂ is taken as no richer than at 1000 K and 1 bar, and all else is at 0 K.", "The remaining notes are on the crystal's structure and ground state.", "The gap in r²SCAN+rVV10 is typically 20 to 30% too narrow, by our tests."], "caution": "Some of these results are doubtful; see the notes after them.", "structure": {"cell": {"a": 14.324, "b": 3.502, "c": 9.364, "beta": 107.33}, "sites": [["Pd", "4i", 0.1174, 0, 0.4823], ["Ge", "4i", 0.4152, 0, 0.1904], ["Se", "4i", 0.4118, 0, 0.7071], ["S", "4i", 0.1294, 0, 0.9646], ["S", "4i", 0.3251, 0, 0.3476]], "relaxed_in": "r²SCAN+rVV10", "starting_structure": "a calculated one from the Open Quantum Materials Database"}, "values": {"host_band_gap_eV": 2.04, "stable_charges": [1, 0, -1], "transition_levels": [{"charges": "+1/0", "above_valence_band_eV": 0.07, "below_conduction_band_eV": 1.97}, {"charges": "0/-1", "above_valence_band_eV": 1.34, "below_conduction_band_eV": 0.7}], "formation_energy_with_fermi_level_at_valence_band_top_eV": {"+1": 3.18, "0": 3.25, "-1": 4.58}, "formation_energy_with_fermi_level_in_mid_gap_eV": 3.25, "growth_for_these_energies": {"favours_the_defect": "most", "chemical_potentials_from_elements_at_0_K_eV": {"N": -1.03, "Se": -0.17}, "in_equilibrium_with": ["N₂ gas at 1000 K and 1 bar", "solid PdGeS₃ from the Materials Project", "solid PdGeSe₃ from Alexandria", "solid PdGeS (structure by analogy)"]}, "unpaired_electrons": {"+1": 0, "0": 1, "-1": 0}, "capture_of_a_carrier": {"charge_before": -1, "captures": "hole", "zero_phonon_line_eV": 1.34, "relaxation_energy_eV": 0.36, "mean_phonon_energy_meV": 38, "huang_rhys_factor": 9.4, "classical_barrier_to_nonradiative_capture_eV": 0.68, "emission_peak_if_radiative_eV": 0.98, "emission_width_at_300_K_eV": 0.35}}, "ground_state": {"method": "r²SCAN+rVV10", "program": "our DFT code", "energy_above_hull_meV_per_atom": 2, "magnetic_order": "none"}, "notes_on_the_results": {"notes": ["Aligned by the mean electrostatic potential, HSE06's valence-band top lies 0.46 eV below r²SCAN+rVV10's, and its conduction-band bottom 0.34 eV above r²SCAN+rVV10's, whose gap is 1.24 eV with the supercell's settings. Unless it is said below, a deep level stays put while those edges move, so its depth changes by that edge's shift.", "At a charge of −1, it has 1 Ge at 1.84 Å and 2 Pd at 2.08 Å, where Se had 1 Ge at 2.38 Å and 2 Pd at 2.44 Å, and lies 0.6 Å off the site. At a charge of 0, with one unpaired electron and 60% of the atoms' spin on one N, it has 1 Ge at 1.87 Å and 2 Pd at 2.02 Å, where Se had 1 Ge at 2.38 Å and 2 Pd at 2.44 Å, and lies 1.0 Å off the site. At a charge of +1, it has 1 Ge at 1.89 Å and 2 Pd at 1.98 Å, where Se had 1 Ge at 2.38 Å and 2 Pd at 2.44 Å, and lies 1.0 Å off the site.", "These energies put the crystal 2 meV per atom above its competing phases of other formulas, which is within the functional's error, so it is taken as level with them, which narrows the chemical potentials' range or fixes them.", "At a charge of −1 the defect can capture a hole from the valence-band top, which frees 1.34 eV. The atoms then move, by 3.6 amu^½ Å in mass-weighted distance, and give 0.36 eV to phonons, so the emission peaks at 0.98 eV. Of that relaxation, 0.03 eV is the correction for the cell's size, mostly for the ions' polarisation beyond it. The motion and its forces are only those within the cell. By the forces that set off that motion, the phonons' mean energy is 38 meV, and so the Huang–Rhys factor is 9.4. That makes the band 0.27 eV wide at half its height in the cold, and 0.35 eV at 300 K. The two states' parabolas cross 0.68 eV up, which is the classical barrier to capture without light. Any error in HSE06's gap passes into these energies. Stiff modes rule the phonons' mean energy, so the Huang–Rhys factor is a lower bound. In our tests in GaN, this method's emission peaks were 0.15 to 0.9 eV too low.", "The level (+1/0) lies inside r²SCAN's own valence band, and would leave the gap if it moved with that edge to HSE06's. The level (+1/0) lies so near the valence-band top that the charge +1 may not be stable. Only the nearest neighbours are listed, so longer bonds may be left out."]}, "run_times": {"this_property": ["Our DFT code, r²SCAN single point, 2 runs (10 atoms): 11 s (60 k-points) and 23 s (225 k-points) on 4 vCPUs (AMD EPYC).", "Our DFT code, r²SCAN single point with band energies (10 atoms, 60 k-points, bands at 104 k-points): 9 s on 16 vCPUs (AMD EPYC).", "Our DFT code, r²SCAN single point with band energies, 2 runs (10 atoms, 60 k-points): 13 s (bands at 26 k-points) and 16 s (bands at 32 k-points) on 4 vCPUs (AMD EPYC).", "Our DFT code, HSE06 single point with band energies (10 atoms, 60 k-points, bands at 5 k-points): 2.2 min on 16 vCPUs (Intel Xeon).", "Our DFT code, r²SCAN single point with band energies (10 atoms, 96 k-points, bands at 4 k-points): 10 s on 4 vCPUs (Intel Xeon).", "Our DFT code, r²SCAN DFPT Γ-point phonons, permittivity and Born charges with their ground state (10 atoms, 60 k-points, further k-points of its own for the field's response): 56 s on 16 vCPUs (Intel Xeon).", "pydefect, finite-size charge corrections, 11 runs: 2 to 3 s each on 4 vCPUs (Intel Xeon), summing to 23 s.", "Its runs, timed or not, include those on the perfect crystal, and any on an element, but not those behind its hull of competing phases."]}}